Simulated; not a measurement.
{"formula": "Mn7C3", "space_group": "Pnma", "property": "pair of antisites", "of": {"defect": "C and Mn on each other's sites", "ends_as": "another defect, in which an exchanged atom lies far from the site that it was given", "charge": 0}, "method": {"name": "r²SCAN supercell, relaxed in a fixed cell", "program": "dft", "known_error": "It wasn't checked against measurement; in our tests larger cells changed it by up to 0.52 eV, and may change it by more where the two atoms aren't neighbours or leave their sites."}, "notes": ["Those differ slightly, which adds to the error of any difference between the runs, and can by itself fail a check.", "Two nearby atoms of unlike elements, from among C and Mn, were exchanged in an antiferromagnetic supercell of 80 atoms that repeats every 8.5 Å, and all atoms were relaxed in the fixed cell.", "An element's sites are numbered in the order in which the structure lists them.", "The remaining notes are on the crystal's structure and ground state.", "r²SCAN can give a metal moments that are too large, or that the real one lacks, and can choose the wrong order.", "r²SCAN's large moments on Mn made several metals' volumes over 5% too large in our tests."], "caution": "The crystal's structure or ground state is in some doubt; see the notes after the results.", "values": {"energy_to_exchange_two_nearby_atoms_eV": 3.79}, "structure": {"cell": {"a": 4.76, "b": 7.096, "c": 12.116}, "sites": [["Mn", "4c", 0.0843, 0.25, 0.1271], ["Mn", "4c", 0.2825, 0.25, 0.6943], ["Mn", "4c", 0.2703, 0.25, 0.9117], ["Mn", "8d", 0.0659, 0.0643, 0.307], ["Mn", "8d", 0.2505, 0.564, 0.0155], ["C", "4c", 0.468, 0.25, 0.0623], ["C", "8d", 0.0475, 0.0262, 0.86]], "relaxed_in": "r²SCAN", "starting_structure": "a measured one from the Crystallography Open Database"}, "ground_state": {"method": "r²SCAN", "program": "dft", "energy_above_hull_meV_per_atom": 86, "magnetic_order": "antiferromagnetic"}, "notes_on_the_results": {"notes": ["The cheapest pair that stays exchanged is C1–Mn2 (3.45 Å), whose exchange takes 3.79 eV.", "The exchanged C ends 1.4 Å from the site that it was given, so the energy is that of what the swap turns into, and not of a plain pair of antisites. The distances that shorten by 0.4 Å or more, to under 3.6 Å, are 1 C–Mn from 2.76 to 1.86 Å, 2 C–Mn from 2.54 to 2.03 Å, 1 C–Mn from 3.45 to 2.17 Å, 3 C–Mn from 2.76 to 2.27 Å, 2 C–Mn from 2.79 to 2.37 Å, 2 Mn–Mn from 3.75 to 3.22 Å and 10 more, which may include new bonds. In all, 1 C and 1 Mn move by 0.6 to 1.4 Å.", "The exchanged atoms' moments: Mn −2.5 μB, against −3.1 on its own site. Each is counted in a sphere whose size follows the atom's shortest bond, so part of a change can come from that. It has a net moment of 0.39 μB.", "One C lies 6.2 Å away, about as far as the supercell reaches, yet its bond to one Mn, which is 4.3 Å from the defect, goes from 2.05 to 1.92 Å. So the distortion may be that of the defect and its copies together, and a lone one's may differ. A learned potential (PET-OMat) gave DFT its first guesses. It also pushed the atoms around this pair to look for other minima, and the lowest that it reached in that way went back in DFT. Also relaxed: C1–Mn5 (2.52 Å), 0.32 eV higher; C2–Mn5 (3.90 Å), 0.89 eV higher; C1–Mn4 (4.32 Å), 0.99 eV higher; C2–Mn5 (3.68 Å), 1.15 eV higher; C2–Mn1 (3.61 Å), 1.56 eV higher; C2–Mn1 (3.86 Å), 1.56 eV higher; C2–Mn3 (4.07 Å), 1.81 eV higher; C2–Mn4 (3.06 Å), 1.87 eV higher; C1–Mn1 (3.04 Å), 1.93 eV higher. Part of that comparison is only on the relaxation's coarser k-points. The calculation didn't finish for C1–Mn4 (2.11 Å) and C2–Mn4 (2.05 Å), which might be lower. C2–Mn2 (2.13 Å), C2–Mn1 (2.06 Å), C1–Mn1 (1.99 Å), C1–Mn5 (2.10 Å), C2–Mn4 (2.19 Å), C2–Mn5 (2.09 Å), C2–Mn5 (2.21 Å), C2–Mn3 (2.01 Å), C1–Mn3 (2.05 Å), C2–Mn3 (3.71 Å), C2–Mn2 (2.79 Å), C2–Mn3 (3.89 Å), C1–Mn4 (3.77 Å), C1–Mn3 (3.77 Å) and C2–Mn5 (3.57 Å) don't count, since on relaxing one of the two atoms goes back to its own site, or to another site of its element, or a like atom takes the site that it left. But the exchange of C2–Mn3 (3.71 Å) then leaves another defect, with an atom of C 2.6 Å from the nearest C site. That takes only about 1.8 eV, on the relaxation's k-points and with no further check, so the crystal may disorder more easily than its swap suggests. Further pairs were relaxed only with that potential, which puts C1–Mn3 (4.23 Å) and C1–Mn4 (3.82 Å) higher, though it can misrank them. The relaxation kept any symmetry that the pair has, which may be all that stops its atoms from going back.", "The remaining notes are on the crystal's structure and ground state.", "Its volume ends 8% larger than in the measured structure from which it began, which is beyond the usual error."]}, "run_times": {"this_property": ["The learned potential PET-OMat, relaxations of a supercell with an antisite pair, 2 runs (80 atoms): 65 s (12 defect positions) and 2.1 min (17 defect positions) on 16 vCPUs.", "r²SCAN relaxation in a fixed cell, 10 runs (80 atoms, 24 k-points, spin-polarised): from 5.3 min (6 steps) to 35 min (31 steps) on 16 vCPUs (AMD EPYC), summing to 3.0 h.", "r²SCAN single point, 11 runs (spin-polarised): from 42 s (40 atoms, 48 k-points) to 6.3 min (40 atoms, 384 k-points) on 16 vCPUs, summing to 35 min.", "r²SCAN relaxation in a fixed cell, 2 runs (80 atoms, 24 k-points, spin-polarised): 2.2 h (18 steps) and 3.1 h (26 steps) on 16 vCPUs (AMD EPYC).", "r²SCAN relaxation in a fixed cell (80 atoms, 24 k-points, spin-polarised, 13 steps): 6.0 h on 32 vCPUs (Intel Xeon).", "r²SCAN relaxation in a fixed cell, unfinished (80 atoms, 24 k-points, spin-polarised): 5.0 h on 16 vCPUs (AMD EPYC).", "r²SCAN relaxation in a fixed cell, with its SCF unconverged, 3 runs (80 atoms, 24 k-points, spin-polarised): from 46 min to 3.2 h (3 steps) on 16 vCPUs (AMD EPYC), summing to 7.0 h.", "r²SCAN relaxation in a fixed cell, out of memory (80 atoms, 24 k-points, spin-polarised): 5 s on 32 vCPUs (AMD EPYC).", "r²SCAN single point, with its SCF unconverged (80 atoms, 24 k-points, spin-polarised): 67 min on 16 vCPUs (AMD EPYC).", "r²SCAN single point (80 atoms, 24 k-points, spin-polarised): 36 min on 32 vCPUs (AMD EPYC).", "r²SCAN single point, 18 runs (80 atoms, spin-polarised): from 2.0 min (24 k-points) to 11 min (192 k-points) on 16 vCPUs, summing to 79 min.", "r²SCAN single point, 2 runs (80 atoms, 192 k-points, spin-polarised): 10 to 11 min each on 32 vCPUs (Intel Xeon).", "r²SCAN relaxation in a fixed cell, 19 runs (80 atoms, 24 k-points, spin-polarised): from 2.6 min (6 steps) to 33 min (26 steps) on 16 vCPUs, summing to 4.5 h.", "Together these used 669 vCPU-hours.", "Its runs, timed or not, include those on the perfect crystal."]}}